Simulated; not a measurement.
{"formula": "MgFe2Mo2O8Cl2", "space_group": "C2/m", "property": "magnetic ground state among collinear orders", "method": {"name": "r²SCAN+U (U = 2.5 eV on Fe and 2.7 eV on Mo)", "program": "dft", "known_error": "On oxides and halides with a U in our tests, it told rightly whether a magnet has a net moment or is an antiferromagnet in 158 of 184, missed measured ordered moments by 0.3 μB on average, and gave an order to 10 of 11 that really have none. Its competing phases and elements may have used any of our builds. Put on one zero, their energies agreed within 0.13 meV per atom in nine of ten, but about one magnetic run in fifty ended in another state."}, "notes": ["The moments are spins alone, and a site's is that within a sphere whose radius is about 0.4 of its atom's shortest bond.", "In our tests on oxides, the gap in r²SCAN with a U missed measured ones by 0.5 eV on average, and was about as often too wide as too narrow."], "caution": "Some of these results are doubtful; see the notes after them.", "structure": {"cell": {"a": 9.912, "b": 9.901, "c": 5.118, "beta": 91.63}, "sites": [["Mg", "2a", 0, 0, 0], ["Fe", "4i", 0.2515, 0, 0.3153], ["Mo", "4h", 0, 0.2417, 0.5], ["O", "8j", 0.0809, 0.1356, 0.267], ["O", "8j", 0.1199, 0.343, 0.6609], ["Cl", "4i", 0.2302, 0, 0.8097]], "relaxed_in": "r²SCAN+U (U = 2.5 eV on Fe and 2.7 eV on Mo)", "starting_structure": "a calculated one from the Materials Project"}, "values": {"magnetic_order": "antiferromagnetic", "kind_of_order_is_decided_in_this_method": true, "net_moment_μB_per_formula_unit": 0.0, "site_moments_μB": {"Fe": [3.4, -3.4]}, "list_of_orders": [{"order": "the ground state's order (spins opposed in all of the Fe–Fe pairs at 5.12 Å, all at 5.23 Å and all at 5.30 Å)", "energy_meV_per_magnetic_atom": -17.7}, {"order": "spins opposed in all of the Fe–Fe pairs at 5.12 Å, all at 5.23 Å and half at 5.30 Å", "energy_meV_per_magnetic_atom": -16.7}, {"order": "spins opposed in all of the Fe–Fe pairs at 5.12 Å, all at 5.23 Å and none at 5.30 Å", "energy_meV_per_magnetic_atom": -16.7}, {"order": "spins opposed in all of the Fe–Fe pairs at 5.12 Å, none at 5.23 Å and half at 5.30 Å", "energy_meV_per_magnetic_atom": -15.7}, {"order": "parallel spins", "energy_meV_per_magnetic_atom": 0}]}, "ground_state": {"method": "r²SCAN+U", "program": "dft", "energy_above_hull_meV_per_atom": 17}, "notes_on_the_results": {"notes": ["By their coarse meshes of k-points, the list's energies can be several meV off.", "Spins are opposed in all of the Fe–Fe pairs at 5.12 Å and in all at 5.23 Å. The spins form (001) layers 1.9 to 3.2 Å apart, two up and two down. The pairs that Cl bridges at over 140° are Fe–Cl–Fe at 5.12 Å (171°), all opposed.", "This is the lowest state found from 13 collinear starts. The list's distances and energies, per Fe, are from rougher runs with fewer k-points, on the structure relaxed from parallel spins. With the full k-points, and relaxed only where that promised a gain, this state lies 17.7 meV per Fe below parallel spins. Relaxing this order promised next to no gain, so its structure is the one to which the parallel start relaxed. The list leaves out further states, from −15.6 up.", "The electrons with a U may settle in several states, and this is the lowest that a search found in this cell."]}}